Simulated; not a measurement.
{"formula": "Zr5TiIr6", "space_group": "C2/m", "property": "optical response and colour of a metal", "method": {"name": "r²SCAN", "program": "dft", "known_error": "In our tests on 21 metals, its reflectance near 633 nm missed the measured one by 4 percentage points in the median, but by 19 to 28 in copper, TiN and AuAl₂, and in an earlier test by 38 in VN."}, "notes": ["The spectrum is that of independent particles, without local fields or spin–orbit coupling. The free electrons' damping isn't calculated, but taken as 0.1 eV. The transitions between bands are smeared by 0.1 eV, and their lifetimes, which would smooth peaks and dips, are left out.", "A reflectance is a flat surface's at normal incidence, and the colour is that of its mirror reflection in daylight. They and ε are means over polarisations. The film is free-standing and has that mean ε, and the sunlight is AM1.5G. The sphere is far smaller than the wavelength, and a value for a range is a mean over photon energy.", "The lowest plasmon is taken as the first energy at which ε₁ rises through zero with an ε₂ under 2, or under 5 if that zero is sharp. The strongest peak of energy loss can lie far higher. Over 8 eV ε₁ often grazes zero, so the plasmon can be many eV wide, and another zero could have counted. Its energy hasn't been tested against measurement."], "structure": {"cell": {"a": 15.381, "b": 4.389, "c": 6.446, "beta": 102.08}, "sites": [["Zr", "2a", 0, 0, 0], ["Zr", "4i", 0.3261, 0, 0.4133], ["Zr", "4i", 0.3245, 0, 0.912], ["Ti", "2c", 0, 0, 0.5], ["Ir", "4i", 0.1413, 0, 0.3257], ["Ir", "4i", 0.1418, 0, 0.8159], ["Ir", "4i", 0.4998, 0, 0.2645]], "relaxed_in": "r²SCAN", "starting_structure": "a guess, made by putting other elements into another crystal's structure, and relaxing or resizing it with learned potentials"}, "values": {"unscreened_plasma_energy_of_free_electrons_eV": 3.57, "least_unscreened_plasma_energy_over_polarisations_eV": 2.4, "polarisation_of_plasmon_and_onset": "in the direction in which the crystal conducts best", "lowest_plasmon_eV": 13.3, "interband_onset_eV": null, "reflectance_percent": {"450 nm": 51, "550 nm": 51, "633 nm": 52, "650 nm": 52}, "permittivity_at_633_nm": {"ε1": 9.5, "ε2": 23}, "interband_ε2": {"0.5 eV": 56, "0.75 eV": 44, "1 eV": 29, "1.25 eV": 25, "1.5 eV": 24, "2 eV": 23, "3 eV": 19, "5 eV": 16}, "colour_CIELAB": {"L*": 77, "a*": 0, "b*": 1, "C*": 1}, "sunlight_absorbed_by_an_opaque_piece_percent": 45, "daylight_through_a_10_nm_film_percent": 19, "width_of_hyperbolic_range_eV": 0.0, "absorption_of_a_small_sphere_in_water_um2_per_um3": {"400 to 700 nm": 10, "700 to 1350 nm": 4.4}, "mean_interband_ε2_from_800_to_2500_nm": 34}, "ground_state": {"method": "r²SCAN", "program": "dft", "energy_above_hull_meV_per_atom": 4, "magnetic_order": "none"}, "notes_on_the_results": {"notes": ["The free electrons' plasma energy is 3.57 eV (4.1 along c, 4.0 along b and 2.4 perpendicular to the bc plane). The plasmon is given for light polarised in the direction in which the crystal conducts best. That polarisation's ε₁ first rises through zero at 1.71 eV, but with an ε₂ of 20 that is too damped to count as a plasmon. The lowest zero that is sharp, or has little loss, is the plasmon at 13.30 eV.", "For light polarised in the direction in which the crystal conducts best, the ε₂ of the transitions between bands is already over 1 at 0.3 eV, the lowest energy that is looked at, so no onset is given. A clear window, in which it stays under 1 just above the plasmon, is looked for only where the plasmon lies under 5 eV.", "At 633 nm, depending on the polarisation, the reflectance runs from 51 to 53%, a contrast of 2 points.", "The absorption of a small sphere of it in water has no strong, clear peak between 0.5 and 5 eV, but rises to 34 μm² per μm³ by 5 eV. The sphere's plasmon needs ε₁ near −3.5 and a small ε₂.", "From 0.35 eV to 1.71 eV, ε₁ is negative for one polarisation and positive for another, and that is the widest of several such stretches. But to count as hyperbolic it has to be larger in size than ε₂ in both, and no such range is 0.05 eV wide. Within that stretch it comes nearest at 1.12 eV, where ε is −22 + 36i along c and 27 + 26i perpendicular to the bc plane."]}, "run_times": {"this_property": ["r²SCAN single point with independent-particle optics (12 atoms, 360 k-points, 180-point k-mesh for the optics, 211 bands, k·p interpolation between the k-points): 85 s on 16 vCPUs (AMD EPYC)."]}}